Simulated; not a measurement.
{"formula": "Ag2HgF4", "space_group": "Imma", "property": "band gap", "method": {"name": "HSE06, without phonons or spin–orbit coupling, but for the values that name the coupling", "program": "dft", "known_error": "In our tests on 80 compounds of Cu or Ag, HSE06 missed the measured gap by 0.35 eV on average, and was usually too narrow."}, "notes": ["HSE06's band edges were sought on its k-mesh, at points where the ground state's bands lie at or near their edges, and where its own levels pointed to a narrower gap. So a place that symmetry doesn't fix is usually taken from those bands, and is only rough.", "The change that spin–orbit coupling makes to the gap is from HSE06 made self-consistent with it.", "Coordinates of k are in the reciprocal axes of the conventional cell."], "structure": {"cell": {"a": 6.017, "b": 7.235, "c": 10.685}, "sites": [["Ag", "4c", 0.25, 0.25, 0.25], ["Ag", "4e", 0, 0.25, 0.6454], ["Hg", "4a", 0, 0, 0], ["F", "8h", 0, -0.0166, 0.2066], ["F", "8i", 0.2508, 0.25, 0.0244]], "relaxed_in": "r²SCAN", "starting_structure": "a calculated one from the Alexandria database"}, "values": {"band_gap_eV": 1.81, "gap_type": "indirect, but nearly direct", "valence_top_at": "near k = (0, 0, 0.33)", "conduction_bottom_at": "Γ", "least_direct_gap_eV": 1.83, "least_direct_gap_at": "Γ", "band_gap_with_spin_orbit_eV": 1.76, "least_direct_gap_with_spin_orbit_eV": 1.78}, "ground_state": {"method": "r²SCAN", "program": "dft", "energy_above_hull_meV_per_atom": 68, "band_gap_eV": 0.39, "band_gap_with_spin_orbit_eV": 0.35, "magnetic_order": "none"}, "notes_on_the_results": {"notes": ["At their nearest, the two edges' k-points lie 0.20 Å⁻¹ apart.", "The coupling changes the ground state's gap by at most a third, and on average narrows its direct gaps by under a third of the least one, so the bands are taken not to be inverted by it."]}, "run_times": {"this_property": ["HSE06 single point with band energies, 2 runs (14 atoms): 35 s (48 k-points, bands at 4 k-points) and 41 s (75 k-points, bands at 6 k-points) on 16 vCPUs (Intel Xeon).", "HSE06+SOC single point with band energies, 2 runs (14 atoms, 48 k-points, bands at 1 k-point): 90 to 98 s each on 32 vCPUs (Intel Xeon).", "Together these used 2.0 vCPU-hours."]}}